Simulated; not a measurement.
{"formula": "Ba3AsBr2", "space_group": "Immm", "property": "Bader charges", "method": {"name": "r²SCAN+rVV10, with Bader's analysis of the density", "program": "our DFT code", "known_error": "In our tests on over 100 crystals, our DFT code's and VASP's mean charges of an element differed by 0.01 e in the median, and by about 0.3 e at most, in perchlorates, where our DFT code's match a calculation with all the electrons."}, "notes": ["A Bader charge is not an oxidation state: in a salt it's usually smaller, and in an alloy it also counts how the atoms share the space.", "Our own script averages the atoms' charges, and gives any maximum of the density on a bond between two like atoms of a non-metal or metalloid to those atoms.", "Electrons between the atoms, as in an electride, count as an atom's unless the density has a maximum there."], "structure": {"cell": {"a": 4.721, "b": 6.598, "c": 14.028}, "sites": [["Ba", "2a", 0, 0, 0], ["Ba", "4i", 0, 0, 0.346], ["As", "2d", 0.5, 0, 0.5], ["Br", "4j", 0.5, 0, 0.1689]], "relaxed_in": "r²SCAN+rVV10", "starting_structure": "a calculated one from the Alexandria database"}, "values": {"mean_charges_e": {"Ba": 1.28, "As": -1.97, "Br": -0.93}, "mean_basin_volumes_Å3": {"Ba": 30.4, "As": 47.6, "Br": 39.9}}, "ground_state": {"method": "r²SCAN+rVV10", "program": "our DFT code", "energy_above_hull_meV_per_atom": 5, "magnetic_order": "none"}, "notes_on_the_results": {"notes": ["The remaining notes are on the crystal's structure and ground state.", "The crystal lies 5 meV per atom above another structure of this formula, one built by analogy with a form of Ba₃AsI₂, in space group C2/m."]}, "run_times": {"this_property": ["Our DFT code, r²SCAN+rVV10 single point with Bader charges (6 atoms, 432 k-points): 29 s on 4 vCPUs (Intel Xeon)."]}}